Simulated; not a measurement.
{"formula": "MnTiO3", "space_group": "R-3", "property": "relaxed structure and ground state", "method": {"name": "PBEsol", "program": "dft", "in_general": "The crystal is relaxed with density functional theory in a plane-wave PAW code, using PBEsol, a GGA functional, with spin. DFT starts from a learned potential's guess (PET-MAD or PET-OMat) where that lies near the starting structure, and from the starting structure too where the guess goes far. A few collinear magnetic orders are tried wherever a moment survives, and the relaxation keeps the starting symmetry unless such an order lowers it. All this is at 0 K, for perfectly ordered crystals, without zero-point energy, spin–orbit coupling, a Hubbard U or long-range dispersion forces."}, "structure": {"cell": {"a": 5.072, "c": 14.081}, "sites": [["Mn", "6c", 0, 0, 0.1436], ["Ti", "6c", 0, 0, 0.3528], ["O", "18f", 0.0168, 0.3706, 0.9212]], "relaxed_in": "PBEsol", "starting_structure": "a measured one from the Crystallography Open Database", "before_relaxation": {"space_group": "R-3", "cell": {"a": 5.139, "c": 14.286}, "sites": [["Mn", "6c", 0, 0, 0.1398], ["Ti", "6c", 0, 0, 0.3522], ["O", "18f", 0.0133, 0.3759, 0.9241]]}}, "values": {"volume_Å3_per_atom": 10.46, "density_g_per_cm3": 4.79, "formation_energy_eV_per_atom": -2.432, "band_gap_eV": 1.12, "least_direct_gap_eV": 1.25, "magnetic_order": "antiferromagnetic", "net_spin_moment_μB_per_formula_unit": 0.0, "largest_atomic_spin_moment_μB": 3.81}, "measured": ["Measured at an unlisted temperature: a = 5.139 Å and c = 14.286 Å (Liferovich and Mitchell, Physics and Chemistry of Minerals, 2005; COD 9007384). The relaxed volume is 4.0% smaller. In the measured cell, the relaxed fractional coordinates put every atom within 0.06 Å of its measured place."], "notes_on_the_results": {"notes": ["Relaxed MnTiO₃: space group R-3, 10 atoms in the primitive cell, 10.46 Å³ per atom, 4.79 g/cm³", "Neighbours: Mn has 6 O (3 at 2.05 and 3 at 2.21 Å) [MnO₆ octahedron, angles 75 to 102°]. Ti has 6 O (3 at 1.88 and 3 at 2.08 Å) [TiO₆ octahedron, uneven bonds, angles 81 to 102°]. O has 2 Ti at 1.88 and 2.08 Å and 2 Mn at 2.05 and 2.21 Å. The shortest Mn–Ti distance is 2.95 Å, Ti–Ti 2.98 Å and Mn–Mn 3.00 Å.", "Formation energy: −2.432 eV per atom, from α-Mn (space group I-43m, taken as ferrimagnetic, unlike the real metal), ω-Ti (space group P6/mmm; PBEsol puts this form 14 meV per atom lower than hcp Ti) and O₂ molecules.", "Magnetism: antiferromagnetic, with no net moment. Spins are opposed in all of the Mn–Mn pairs at 3.00 Å and in all at 4.04 Å. The spins form alternating (012) layers, 1.6 to 2.1 Å apart. The moments within atomic spheres, whose radii are about 0.4 of each atom's shortest bond and so grow with it, are Mn ±3.81 μB.", "This is the lowest state found from eight collinear starts. On the structure relaxed from parallel spins, rougher runs with fewer k-points give the states these energies in meV per Mn, by the share of Mn–Mn pairs that are opposed: this order (all at 3.04 Å and all at 3.93 Å), −86; all at 3.04 Å and none at 3.93 Å, −81; 2/3 at 3.04 Å and none at 3.93 Å, −70; 2/3 at 3.04 Å and all at 3.93 Å, −63; parallel, 0. With each relaxed and with the full k-points, this state lies 94 meV per Mn below parallel spins. The list leaves out further states, from −47 up.", "Band gap (PBEsol): 1.12 eV, indirect, from a point near k = (0.42, −0.04, 0.75) to the zone-boundary point k = (0, 0.5, 1). The least direct gap is 1.25 eV, at a point near k = (0.49, −0.09, 0.7). Here k is in the reciprocal axes of the conventional cell."]}, "run_times": {"this_calculation": ["PBEsol single point, 9 runs (spin-polarised): from 3 s (10 atoms, 98 k-points) to 34 s (10 atoms, 8×8×8 k-mesh) on 4 vCPUs, summing to 98 s.", "PBEsol single point, 4 runs (20 atoms, 64 k-points, spin-polarised, light settings): 6 to 8 s each on 16 vCPUs, summing to 27 s.", "PBEsol relaxation, 2 runs (10 atoms, 98 k-points, spin-polarised, 8 steps): 19 to 31 s each on 4 vCPUs (AMD EPYC).", "PBEsol relaxation (10 atoms, 200 k-points, spin-polarised, 2 steps): 6 s on 16 vCPUs (Intel Xeon).", "PBEsol single point with band energies (10 atoms, 432 k-points, bands at 91 k-points, spin-polarised): 12 s on 16 vCPUs (Intel Xeon).", "PBEsol single point with band energies, 2 runs (10 atoms, 432 k-points, spin-polarised): 22 s (bands at 30 k-points) and 65 s (bands at 52 k-points) on 4 vCPUs.", "Together these used 28 vCPU-minutes."]}}